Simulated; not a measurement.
{"formula": "Co6IrPt", "space_group": "P-6m2", "property": "relaxed structure and formation energy", "method": {"name": "r²SCAN", "program": "dft", "known_error": "On magnetic metals in our tests, it missed measured formation enthalpies by 0.08 eV per atom and volumes by 2% on average. Its competing phases and elements may have used any of our builds. Put on one zero, their energies agreed within 0.13 meV per atom in nine of ten, but about one magnetic run in fifty ended in another state."}, "notes": ["A learned potential took the relaxation's first steps, and DFT finished it. No distortion of lower symmetry was looked for, except any that an order of spins or orbitals brings, so the crystal may be unstable against one.", "The values with spin–orbit coupling rest on a further run, with no atom moved and the spins started along c. All the others leave it out.", "The hull is built from a list of measured and predicted phases of these elements, in the same method. Most of those were relaxed by a learned potential and then loosely by DFT, which in a few left the potential's cell as it was.", "In our tests the cohesive energies of 22 transition metals missed by 0.4 eV per atom on average, and a compound carries its elements' errors in proportion.", "The states at the Fermi level are averaged over about 0.1 eV.", "A label such as Co1 counts that element's sites, in the structure's order.", "The formation energy is relative to ferromagnetic fcc Co (lower in r²SCAN than its usual form), fcc Ir and fcc Pt.", "Our list of phases has no other structure of this formula, so none was compared.", "r²SCAN puts the magnetic metals Cr, Fe and Co too low in energy beside many of their compounds, so one that has been made can seem unstable, most of all where that element is among its competing phases. In our tests, the formation energies of CoSb, Co₂P, Zr₂Co, HfCo₂, FeGe, FeSi and Cr₃Si lay about 0.1 to 0.2 eV per atom above measured ones, but those of Pt's alloys with Cr or Fe (CrPt₃, FePt, FePt₃ and Fe₃Pt) lay about as far below.", "The magnetic orders were compared without spin–orbit coupling, which is strong on Ir, and can change which is lowest.", "r²SCAN can give a metal moments that are too large, or that the real one lacks, and can choose the wrong order."], "structure": {"cell": {"a": 5.168, "c": 4.106}, "sites": [["Co", "3j", 0.507, 0.493, 0], ["Co", "3k", 0.8271, 0.1729, 0.5], ["Ir", "1a", 0, 0, 0], ["Pt", "1d", "1/3", "2/3", 0.5]], "relaxed_in": "r²SCAN", "before_relaxation": {"source": "a calculated one from the Alexandria database", "space_group": "P-6m2", "cell": {"a": 5.202, "c": 4.131}, "sites": [["Co", "3j", 0.5075, 0.4925, 0], ["Co", "3k", 0.8274, 0.1726, 0.5], ["Ir", "1a", 0, 0, 0], ["Pt", "1d", "1/3", "2/3", 0.5]]}}, "values": {"formation_energy_eV_per_atom": -0.042, "energy_above_hull_meV_per_atom": 17, "cohesive_energy_eV_per_atom": 5.19, "band_gap_eV": 0.0, "states_at_fermi_level_per_eV_per_atom": 0.79, "unenhanced_sommerfeld_coefficient_mJ_per_K2_per_mol_of_atoms": 1.87, "density_g_per_cm3": 12.95, "volume_Å3_per_atom": 11.87, "magnetic_order": "ferromagnetic", "kind_of_order_is_decided_in_this_method": true, "net_moment_μB_per_formula_unit": 12.5, "formation_energy_with_spin_orbit_eV_per_atom": -0.041, "band_gap_with_spin_orbit_eV": 0.0, "states_at_fermi_level_with_spin_orbit_per_eV_per_atom": 0.78, "dimensions_of_bonding": 3, "is_polar": false, "nearest_neighbours_Å": {"Co–Co": 2.48, "Co–Ir": 2.57, "Co–Pt": 2.58}, "neighbours": {"Co1": "8 Co (2 at 2.48, 4 at 2.50 and 2 at 2.69 Å), 2 Pt at 2.58 Å and 2 Ir at 2.58 Å [anticuboctahedron]", "Co2": "8 Co (2 at 2.49, 4 at 2.50 and 2 at 2.68 Å), 2 Ir at 2.57 Å and 2 Pt at 2.58 Å [anticuboctahedron]", "Ir": "12 Co (6 at 2.57 and 6 at 2.58 Å) [anticuboctahedron]", "Pt": "12 Co at 2.58 Å [anticuboctahedron]"}, "shortest_distances_of_other_pairs_Å": {"Ir–Pt": 3.62}, "lowest_mixture_of_other_formulas": [{"formula": "Co3Pt", "space_group": "P6_3/mmc", "share_of_atoms": 0.5, "formation_energy_eV_per_atom": -0.117, "structure_is_from": "the Materials Project"}, {"formula": "Co", "share_of_atoms": 0.375}, {"formula": "Ir", "share_of_atoms": 0.125}], "energy_above_that_mixture_meV_per_atom": 17}, "run_times": {"relaxation_and_ground_state": ["The learned potential PET-OMat, first guess at the structure, which DFT may not use (8 atoms): 9 s on 4 vCPUs (AMD EPYC).", "r²SCAN single point, 11 runs (8 atoms): from 12 s (150 k-points, spin-polarised) to 53 s (640 k-points, spin-polarised, light settings) on 4 vCPUs (AMD EPYC), summing to 4.9 min.", "r²SCAN single point, 6 runs (16 atoms, spin-polarised): from 10 s (320 k-points, light settings) to 68 s (384 k-points, light settings) on 16 vCPUs, summing to 3.3 min.", "r²SCAN relaxation, 3 runs (spin-polarised): from 13 s (8 atoms, 441 k-points, 6 steps) to 54 s (16 atoms, 210 k-points, 8 steps) on 16 vCPUs (AMD EPYC), summing to 1.8 min.", "r²SCAN single point with band energies (8 atoms, 1,200 k-points, bands at 209 k-points, spin-polarised): 28 s on 16 vCPUs (Intel Xeon).", "r²SCAN single point with density of states (8 atoms, 252 k-points, 2,016-point k-mesh for the density of states, spin-polarised): 42 s on 4 vCPUs (AMD EPYC).", "r²SCAN+SOC single point with density of states (8 atoms, 252 k-points, 2,016-point k-mesh for the density of states): 36 s on 16 vCPUs (AMD EPYC).", "Together these used 2.0 vCPU-hours."]}}